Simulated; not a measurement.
{"formula": "Li2HfZrIr2Ge2", "space_group": "P-4m2", "property": "Mössbauer parameters", "of": {"nucleus": "193Ir"}, "method": {"name": "r²SCAN", "program": "dft", "known_error": "These runs use's own PAW data, which differ from the ground state's."}, "notes": ["Spin–orbit coupling is left out, which can move the gradients at and beside Hf and Ir. In our tests it moved some heavy elements' by next to nothing, and Bi's in Bi₂Se₃ by over half.", "The remaining notes are on the crystal's structure and ground state.", "In an intermetallic compound, boride, carbide or silicide of a transition metal, the gap in r²SCAN can be too wide as well as too narrow."], "structure": {"cell": {"a": 4.409, "c": 6.238}, "sites": [["Li", "2g", 0, 0.5, 0.2486], ["Hf", "1a", 0, 0, 0], ["Zr", "1c", 0.5, 0.5, 0.5], ["Ir", "2g", 0, 0.5, 0.7525], ["Ge", "1b", 0.5, 0.5, 0], ["Ge", "1d", 0, 0, 0.5]], "relaxed_in": "r²SCAN", "starting_structure": "a calculated one from the Open Quantum Materials Database"}, "values": {"sites": {"Ir": {"isomer_shift_mm_per_s": 0.56, "quadrupole_splitting_mm_per_s": -0.03, "Vzz_1e21_V_per_m2": -0.163, "asymmetry": 0.68, "Vzz_axis": "at right angles to c"}}}, "ground_state": {"method": "r²SCAN", "program": "dft", "energy_above_hull_meV_per_atom": 0, "magnetic_order": "none"}, "notes_on_the_results": {"notes": ["The parameters are for atoms at rest. Velocities are for the γ ray of 73 keV. The splitting has the sign of eQVzz, for the ground level's tabulated quadrupole moment Q of +751 mb (Stone, IAEA, INDC(NDS)-0833, 2021).", "By Löwdin's projections in the DFT code, Ir's d orbitals hold 8.05 electrons, and dxy + dx²−y² − (dxz + dyz)/2 − dz² is 0.00, with z along the axis of Vzz. These counts move charge from anions to cations, so they compare only between sites with like neighbours, and to about 0.03 electron. A positive imbalance makes Vzz more positive, but uneven p orbitals, which aren't counted, often outweigh it.", "The isomer shift is against Ir metal, from the density at the nucleus by a straight line that is fitted to the measured shifts of 7 sites. So few sites make the known error itself unsure, and five of them are complex ions, which we calculated in salts of our own choice."]}, "run_times": {"this_property": ["r²SCAN single point with electric field gradients (8 atoms, 294 k-points): 28 s on 4 vCPUs (Intel Xeon).", "r²SCAN single point (8 atoms, 294 k-points): 22 s on 4 vCPUs (Intel Xeon).", "Together these used 3.3 vCPU-minutes."]}}